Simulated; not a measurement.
{"formula": "MgNiGa2", "space_group": "Cmcm", "property": "relaxed structure and formation energy", "method": {"name": "r²SCAN", "program": "dft", "known_error": "On alloys and other crystals with few anions or none in our tests, it missed measured formation enthalpies by 0.05 eV per atom and volumes by 1.5% on average. Its competing phases and elements may have used one too. Put on one zero, their energies agreed within 0.13 meV per atom in nine of ten, but about one magnetic run in fifty ended in another state."}, "notes": ["A learned potential took the relaxation's first steps, and DFT finished it. No distortion of lower symmetry was looked for, except any that an order of spins or orbitals brings, so the crystal may be unstable against one.", "The hull is built from a list of measured and predicted phases of these elements, in the same method. Most of those were relaxed by a learned potential and then loosely by DFT, which in a few left the potential's cell as it was.", "In our tests the cohesive energies of 22 transition metals missed by 0.4 eV per atom on average, and a compound carries its elements' errors in proportion.", "The states at the Fermi level are averaged over about 0.1 eV.", "The formation energy is relative to hcp Mg, ferromagnetic fcc Ni and α-Ga.", "Our list of phases has no other structure of this formula, so none was compared."], "values": {"formation_energy_eV_per_atom": -0.335, "energy_above_hull_meV_per_atom": 0, "cohesive_energy_eV_per_atom": 3.35, "band_gap_eV": 0.0, "states_at_fermi_level_per_eV_per_atom": 0.33, "unenhanced_sommerfeld_coefficient_mJ_per_K2_per_mol_of_atoms": 0.78, "density_g_per_cm3": 6.06, "volume_Å3_per_atom": 15.24, "magnetic_order": "none", "dimensions_of_bonding": 3, "is_polar": false, "nearest_neighbours_Å": {"Ni–Ga": 2.44, "Mg–Ni": 2.59}, "neighbours": {"Mg": "3 Ni (1 at 2.59 and 2 at 2.76 Å) and 10 Ga (6 at 2.95 and 4 at 3.05 Å)", "Ni": "6 Ga (2 at 2.44 and 4 at 2.46 Å) and 3 Mg (1 at 2.59 and 2 at 2.76 Å)", "Ga": "3 Ni (1 at 2.44 and 2 at 2.46 Å), 4 Ga (1 at 2.70, 1 at 2.75 and 2 at 2.82 Å) and 5 Mg (3 at 2.95 and 2 at 3.05 Å)"}, "shortest_distances_of_other_pairs_Å": {"Mg–Mg": 3.65, "Ni–Ni": 3.89}, "lowest_mixture_of_other_formulas": [{"formula": "Mg2Ni2Ga3", "space_group": "C2/m", "share_of_atoms": 0.438, "formation_energy_eV_per_atom": -0.358, "structure_is_from": "OQMD"}, {"formula": "Ni2Ga3", "space_group": "P-3m1", "share_of_atoms": 0.312, "formation_energy_eV_per_atom": -0.426, "structure_is_from": "the Materials Project"}, {"formula": "MgGa", "space_group": "Cmcm", "share_of_atoms": 0.25, "formation_energy_eV_per_atom": -0.173, "structure_is_by_analogy": true}], "energy_above_that_mixture_meV_per_atom": -2}, "structure": {"cell": {"a": 3.886, "b": 9.1, "c": 6.897}, "sites": [["Mg", "4c", 0, 0.0661, 0.25], ["Ni", "4c", 0, 0.7818, 0.25], ["Ga", "8f", 0, 0.3545, 0.0544]], "relaxed_in": "r²SCAN", "before_relaxation": {"source": "a calculated one from the Alexandria database", "space_group": "Cmcm", "cell": {"a": 3.918, "b": 9.105, "c": 7.073}, "sites": [["Mg", "4c", 0, 0.0653, 0.25], ["Ni", "4c", 0, 0.7803, 0.25], ["Ga", "8f", 0, 0.3557, 0.0546]]}}, "notes_on_the_results": {"notes": ["The relaxed crystal is itself among the listed phases, one built by analogy with a form of CaNiGa₂.", "No lower state came from starting with parallel or opposed spins."]}, "run_times": {"relaxation_and_ground_state": ["The learned potential PET-OMat, first guess at the structure, which DFT may not use (8 atoms): 9 s on 4 vCPUs (Intel Xeon).", "r²SCAN single point, 7 runs (8 atoms): from 10 s (288 k-points, light settings) to 22 s (288 k-points, spin-polarised, light settings) on 4 vCPUs (AMD EPYC), summing to 1.8 min.", "r²SCAN single point, 4 runs (16 atoms, 144 k-points, spin-polarised, light settings): 10 to 15 s each on 16 vCPUs (AMD EPYC), summing to 49 s.", "r²SCAN relaxation (8 atoms, 288 k-points, 6 steps): 9 s on 16 vCPUs (AMD EPYC).", "r²SCAN single point with band energies (8 atoms, 400 k-points, bands at 295 k-points): 12 s on 16 vCPUs (AMD EPYC).", "Together these used 26 vCPU-minutes."]}}